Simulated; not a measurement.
{"series": "Scattering at Mo(111), under a thin layer or a sheet", "what_changes": "the layer", "about": "These values are gathered from the members' own records, and the series may have further members that aren't given here. A pair of members is compared in the methods that have both. The methods disagree on it if two put it in opposite orders, each by more than any stated margin, and it's otherwise too close to tell if one is within that margin. Signs are counted likewise. A percentage is null where the mean size is within the margin. Agreement between methods doesn't show that they're right.", "quantities": [{"quantity": "drift_lost", "methods_and_checks": ["Plane-wave PAW DFT in the DFT code gave the probabilities with which the face reflects each Bloch state at the Fermi level of a half-infinite crystal into each other one. Boltzmann's equation then gave what that costs a current along the face, with the crystal's own band velocities and one mean free path for all states. Nothing is fitted. Structures were relaxed in r²SCAN (with rVV10 under a sheet), in cells about 1 nm wide, but for steps and ordered layers. A learned potential first relaxed any defects and roughness, and annealed or melted any cover that was laid at random, which may have ordered. All methods share those structures. Faces and their endings were chosen by their geometry, and not by their energies. drift_lost is 0 for a face that keeps every electron's velocity along it, and 1 for a diffuse one, and it passes 1 where electrons are turned back. One minus it is the specularity that gives a thick film the same resistivity under Fuchs' boundary condition on this crystal's own Fermi surface. That isn't the one that the free-electron formula would fit, nor the share that keeps its wavevector. The added resistivity times the thickness is for one such face on a film that is much thicker than the mean free path, and doesn't depend on that path. Both are means over the current's directions in the face, unless one is named. A point defect's cross-section is the rise in drift_lost over the flat bare face's, times the area for each defect. The atoms are frozen. Left out are roughness on scales beyond the cell, any conduction by surface states or by a covering layer itself, collisions while an electron lingers at the face, and a thin film's own quantised bands. This method missed its lab check. The main method differed from 14 measured rises in resistivity of thin single-crystal films, of 6 elemental metals, by a factor of 1.8 on average (all too low), with a guessed roughness or cover and the other face diffuse. In the one magnet it was over fourfold too low. It differed from 12 measured effects of covering or roughening a face by a factor of 2.0 on average, and on differences between one metal's covers did hardly better than predicting none. Nearly all of those measurements are from one laboratory. No compound has a firm check. Earlier calculations of scattering at faces missed too. For adsorbates in eight small cells, a cutoff of 570 eV, a thicker slab and a denser self-consistent mesh each moved drift_lost by at most 1.5%, four times the summed k-points by at most 3% (but one bare face's by 7%), and a deeper and finer relaxation by at most 6%. Cells 1.5 times as wide moved it by at most 3% for four rough faces and by +13% for an oxidised one, and raised four lone adsorbates' cross-sections by 0 to 23%. A smearing of 0.2 eV can itself change a face's reflections. Quantum wave packets, in tight-binding models fitted to DFT, were run on wide unrelaxed films 4 to 10 nm thick, with a lifetime of 15 fs. Their rise over the bulk's resistivity was the following multiple of this model's for the same finite film: 1.07 to 1.4 for rough Cu(111) and Cu(100), 1.4 to 1.6 for rough Rh(111), 1.6 to 2.4 for rough Mo(100), 0.8 to 0.9 for flat Cu(111), 1.2 to 1.3 for flat Rh(111), and 1.6 to 1.9 for flat Mo(100). On flat Cu(100) they gave a rise of 2 to 4%, where this model gives under 0.5%."], "members": [{"member": "flat and bare", "r²SCAN": 0.957, "PBEsol": 0.956, "LAK": 0.948}, {"member": "a thin quenched layer of Al2O3", "r²SCAN": 0.924, "PBEsol": 0.918, "LAK": 0.922}, {"member": "a thin quenched layer of MoO2", "r²SCAN": 0.745, "PBEsol": 0.748, "LAK": 0.743}, {"member": "a thin quenched layer of MoO3"}, {"member": "a thin quenched layer of MoOCl2"}, {"member": "a thin quenched layer of SiO2", "note": "Its two samples' drift_lost differs by 0.13.", "r²SCAN": 0.875, "PBEsol": 0.872, "LAK": 0.873}, {"member": "a thin quenched layer of TiN", "note": "So thin a layer of TiN can crystallise as it cools, and its scattering then hangs on how its count of atoms fits the cell. Sample 1 of the layer is at least partly crystalline: in its most ordered slice of 16 heavy atoms, the strongest Bragg peak off the normal is 0.88 of the way from that of random places to a lattice's. Sample 2 of the layer is at least partly crystalline: in its most ordered slice of 16 heavy atoms, the strongest Bragg peak off the normal is 0.92 of the way from that of random places to a lattice's. Its own record has a further doubt.", "r²SCAN": 0.779, "PBEsol": 0.787, "LAK": 0.776}]}]}